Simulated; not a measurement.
{"series": "The electrons' wind on atoms that jump 2.64 Å into a vacancy of Ru", "what_changes": "the jumping element", "about": "These values are gathered from the members' own records, and the series may have further members that aren't given here. A pair of members is compared in the methods that have both. The methods disagree on it if two put it in opposite orders, each by more than any stated margin, and it's otherwise too close to tell if one is within that margin. Signs are counted likewise. A percentage is null where the mean size is within the margin. Agreement between methods doesn't show that they're right.", "quantities": [{"quantity": "the wind's coefficient K, in µΩ·cm, for a current along the jump", "methods_and_checks": ["By our own script, with one relaxation time, on Hamiltonians from plane-wave PAW DFT, for a named jump into a vacancy in the bulk. K is the current's work over the whole jump, divided by the jump's length, the charge e and the current density. It's negative where the atom is pushed along the electrons' flow, towards the anode, and K over the metal's resistivity is the wind's part of this jump's effective charge Z*. The field's direct force isn't in it. An element's measured Z* combines all the jumps that carry it through the crystal, and a solute's also has the flow of vacancies around it. This method missed its lab check. Against 14 firmly measured effective charges times resistivities, nearly all in noble or simple metals, the main method had the wrong sign in 1 (sodium, whose cold cell distorted), and erred by a factor of 1.7 on average, with a wrong sign counted as tenfold. Against 14 less certain ones it had the wrong sign in 4, and the factor was 3.3. In transition metals its sign was wrong in 3 of 4. Most measurements include the direct force, and laboratories differ severalfold. We found none for Ru, Mo, Rh, Ir, W or a compound."], "members": [{"member": "Mg", "note": "With its copies this jump leads through the whole crystal. For a current along c, r²SCAN gives 48. For a current across c, r²SCAN gives 31. K's real sign may be the opposite, since this method often had the wrong sign against the few, uncertain measurements in transition metals.", "r²SCAN": 42.0, "PBEsol": 42.0, "RPBE": 43.0, "LAK": 41.0}, {"member": "Al", "note": "With its copies this jump leads through the whole crystal. For a current along c, r²SCAN gives 80. For a current across c, r²SCAN gives 51. K's real sign may be the opposite, since this method often had the wrong sign against the few, uncertain measurements in transition metals.", "r²SCAN": 70.0, "PBEsol": 70.0, "RPBE": 71.0, "LAK": 69.0}, {"member": "Si", "note": "With its copies this jump leads through the whole crystal. For a current along c, r²SCAN gives 110. For a current across c, r²SCAN gives 60. K's real sign may be the opposite, since this method often had the wrong sign against the few, uncertain measurements in transition metals.", "r²SCAN": 93.0, "PBEsol": 93.0, "RPBE": 95.0, "LAK": 93.0}, {"member": "Ti", "note": "With its copies this jump leads through the whole crystal. For a current along c, r²SCAN gives 75. For a current across c, r²SCAN gives 104. K's real sign may be the opposite, since this method often had the wrong sign against the few, uncertain measurements in transition metals.", "r²SCAN": 85.0, "PBEsol": 78.0, "RPBE": 83.0, "LAK": 92.0}, {"member": "V", "note": "With its copies this jump leads through the whole crystal. For a current along c, r²SCAN gives 113. For a current across c, r²SCAN gives 139. K's real sign may be the opposite, since this method often had the wrong sign against the few, uncertain measurements in transition metals.", "r²SCAN": 122.0, "PBEsol": 112.0, "RPBE": 119.0, "LAK": 133.0}, {"member": "Cr", "note": "With its copies this jump leads through the whole crystal. For a current along c, r²SCAN gives 80. For a current across c, r²SCAN gives 76. K's real sign may be the opposite, since this method often had the wrong sign against the few, uncertain measurements in transition metals. In PBEsol the atom's moment changes by over 0.7 μB between two images, so the work there is rough. The functionals differ widely here. A magnetic defect's scattering depends on how near each puts its spin-split levels to the Fermi level, so the first one's value is no surer than the others'.", "r²SCAN": 79.0, "PBEsol": 135.0, "RPBE": 111.0}, {"member": "Mn", "note": "With its copies this jump leads through the whole crystal. For a current along c, r²SCAN gives 44. For a current across c, r²SCAN gives 61. K's real sign may be the opposite, since this method often had the wrong sign against the few, uncertain measurements in transition metals.", "r²SCAN": 50.0, "PBEsol": 43.0, "RPBE": 48.0}, {"member": "Co", "note": "With its copies this jump leads through the whole crystal. For a current along c, r²SCAN gives 148. For a current across c, r²SCAN gives 140. K's real sign may be the opposite, since this method often had the wrong sign against the few, uncertain measurements in transition metals. In r²SCAN the atom's d shell abruptly changes its filling, so K is rough. The straight line between two Hamiltonians is an assumption, and these runs can't say whether a real atom has such states. The functionals differ widely here. A magnetic defect's scattering depends on how near each puts its spin-split levels to the Fermi level, so the first one's value is no surer than the others'.", "r²SCAN": 145.0, "PBEsol": 92.0, "RPBE": 125.0}, {"member": "Ni", "note": "With its copies this jump leads through the whole crystal. For a current along c, r²SCAN gives 13. For a current across c, r²SCAN gives 39. K's real sign may be the opposite, since this method often had the wrong sign against the few, uncertain measurements in transition metals. The search found moments, which the wind's runs have, but the path was relaxed without them.", "r²SCAN": 22.0, "PBEsol": 3.0, "RPBE": 6.0}, {"member": "Cu", "note": "With its copies this jump leads through the whole crystal. For a current along c, r²SCAN gives 16. For a current across c, r²SCAN gives 24. K's real sign may be the opposite, since this method often had the wrong sign against the few, uncertain measurements in transition metals.", "r²SCAN": 19.0, "PBEsol": 18.0, "RPBE": 20.0, "LAK": 20.0}, {"member": "Zn", "note": "With its copies this jump leads through the whole crystal. For a current along c, r²SCAN gives 52. For a current across c, r²SCAN gives 34. K's real sign may be the opposite, since this method often had the wrong sign against the few, uncertain measurements in transition metals.", "r²SCAN": 46.0, "PBEsol": 46.0, "RPBE": 47.0, "LAK": 46.0}, {"member": "Ga", "note": "With its copies this jump leads through the whole crystal. For a current along c, r²SCAN gives 79. For a current across c, r²SCAN gives 47. K's real sign may be the opposite, since this method often had the wrong sign against the few, uncertain measurements in transition metals.", "r²SCAN": 68.0, "PBEsol": 68.0, "RPBE": 70.0, "LAK": 68.0}, {"member": "Ge", "note": "With its copies this jump leads through the whole crystal. For a current along c, r²SCAN gives 103. For a current across c, r²SCAN gives 53. K's real sign may be the opposite, since this method often had the wrong sign against the few, uncertain measurements in transition metals.", "r²SCAN": 86.0, "PBEsol": 86.0, "RPBE": 88.0, "LAK": 85.0}, {"member": "Zr", "note": "With its copies this jump leads through the whole crystal. For a current along c, r²SCAN gives 73. For a current across c, r²SCAN gives 98. K's real sign may be the opposite, since this method often had the wrong sign against the few, uncertain measurements in transition metals.", "r²SCAN": 82.0, "PBEsol": 75.0, "RPBE": 79.0, "LAK": 90.0}, {"member": "Nb", "note": "With its copies this jump leads through the whole crystal. For a current along c, r²SCAN gives 108. For a current across c, r²SCAN gives 134. K's real sign may be the opposite, since this method often had the wrong sign against the few, uncertain measurements in transition metals.", "r²SCAN": 117.0, "PBEsol": 108.0, "RPBE": 114.0, "LAK": 130.0}, {"member": "Mo", "note": "With its copies this jump leads through the whole crystal. For a current along c, r²SCAN gives 159. For a current across c, r²SCAN gives 155. K's real sign may be the opposite, since this method often had the wrong sign against the few, uncertain measurements in transition metals.", "r²SCAN": 158.0, "PBEsol": 146.0, "RPBE": 155.0, "LAK": 175.0}, {"member": "Ru", "note": "With its copies this jump leads through the whole crystal. For a current along c, r²SCAN gives 192. For a current across c, r²SCAN gives 94. K's real sign may be the opposite, since this method often had the wrong sign against the few, uncertain measurements in transition metals.", "r²SCAN": 158.0, "PBEsol": 148.0, "RPBE": 158.0, "LAK": 174.0}, {"member": "Rh", "note": "With its copies this jump leads through the whole crystal. For a current along c, r²SCAN gives 64. For a current across c, r²SCAN gives 31. K's real sign may be the opposite, since this method often had the wrong sign against the few, uncertain measurements in transition metals.", "r²SCAN": 53.0, "PBEsol": 53.0, "RPBE": 57.0, "LAK": 56.0}, {"member": "Pd", "note": "With its copies this jump leads through the whole crystal. For a current along c, r²SCAN gives 4. For a current across c, r²SCAN gives 17. K's real sign may be the opposite, since this method often had the wrong sign against the few, uncertain measurements in transition metals.", "r²SCAN": 9.0, "PBEsol": 9.0, "RPBE": 11.0, "LAK": 11.0}, {"member": "Ag", "note": "With its copies this jump leads through the whole crystal. For a current along c, r²SCAN gives 21. For a current across c, r²SCAN gives 30. K's real sign may be the opposite, since this method often had the wrong sign against the few, uncertain measurements in transition metals.", "r²SCAN": 24.0, "PBEsol": 24.0, "RPBE": 25.0, "LAK": 26.0}, {"member": "In", "note": "With its copies this jump leads through the whole crystal. For a current along c, r²SCAN gives 80. For a current across c, r²SCAN gives 52. K's real sign may be the opposite, since this method often had the wrong sign against the few, uncertain measurements in transition metals.", "r²SCAN": 70.0, "PBEsol": 70.0, "RPBE": 72.0, "LAK": 71.0}, {"member": "Sn", "note": "With its copies this jump leads through the whole crystal. For a current along c, r²SCAN gives 105. For a current across c, r²SCAN gives 66. K's real sign may be the opposite, since this method often had the wrong sign against the few, uncertain measurements in transition metals.", "r²SCAN": 92.0, "PBEsol": 92.0, "RPBE": 94.0, "LAK": 92.0}, {"member": "Sb", "note": "With its copies this jump leads through the whole crystal. For a current along c, r²SCAN gives 128. For a current across c, r²SCAN gives 75. K's real sign may be the opposite, since this method often had the wrong sign against the few, uncertain measurements in transition metals.", "r²SCAN": 110.0, "PBEsol": 110.0, "RPBE": 112.0, "LAK": 109.0}, {"member": "Hf", "note": "With its copies this jump leads through the whole crystal. For a current along c, r²SCAN gives 76. For a current across c, r²SCAN gives 100. K's real sign may be the opposite, since this method often had the wrong sign against the few, uncertain measurements in transition metals.", "r²SCAN": 85.0, "PBEsol": 78.0, "RPBE": 82.0, "LAK": 92.0}, {"member": "Ta", "note": "With its copies this jump leads through the whole crystal. For a current along c, r²SCAN gives 108. For a current across c, r²SCAN gives 133. K's real sign may be the opposite, since this method often had the wrong sign against the few, uncertain measurements in transition metals.", "r²SCAN": 117.0, "PBEsol": 107.0, "RPBE": 113.0, "LAK": 129.0}, {"member": "W", "note": "With its copies this jump leads through the whole crystal. For a current along c, r²SCAN gives 149. For a current across c, r²SCAN gives 153. K's real sign may be the opposite, since this method often had the wrong sign against the few, uncertain measurements in transition metals.", "r²SCAN": 150.0, "PBEsol": 139.0, "RPBE": 147.0, "LAK": 165.0}, {"member": "Re", "note": "With its copies this jump leads through the whole crystal. For a current along c, r²SCAN gives 200. For a current across c, r²SCAN gives 159. K's real sign may be the opposite, since this method often had the wrong sign against the few, uncertain measurements in transition metals.", "r²SCAN": 185.0, "PBEsol": 172.0, "RPBE": 183.0, "LAK": 203.0}, {"member": "Ir", "note": "With its copies this jump leads through the whole crystal. For a current along c, r²SCAN gives 100. For a current across c, r²SCAN gives 81. K's real sign may be the opposite, since this method often had the wrong sign against the few, uncertain measurements in transition metals.", "r²SCAN": 93.0, "PBEsol": 93.0, "RPBE": 98.0, "LAK": 102.0}, {"member": "Pt", "note": "With its copies this jump leads through the whole crystal. For a current along c, r²SCAN gives 13. For a current across c, r²SCAN gives 49. K's real sign may be the opposite, since this method often had the wrong sign against the few, uncertain measurements in transition metals.", "r²SCAN": 25.0, "PBEsol": 26.0, "RPBE": 28.0, "LAK": 29.0}], "agreement": {"margin": 20.0, "all methods": {"on_each_member's_sign": {"agree": 26, "disagree": 0, "too_close_to_tell": 3}, "on_each_pair's_order": {"agree": 285, "disagree": 5, "too_close_to_tell": 116}}, "PBEsol against r²SCAN": {"on_each_member's_sign": {"agree": 26, "disagree": 0, "too_close_to_tell": 3}, "on_each_pair's_order": {"agree": 289, "disagree": 5, "too_close_to_tell": 112}, "mean_difference": -4.1, "mean_absolute_difference_as_percent_of_the_mean_size": 9.5, "mean_absolute_difference_in_changes_between_members_as_percent_of_their_mean_size": 23.7}, "RPBE against r²SCAN": {"on_each_member's_sign": {"agree": 26, "disagree": 0, "too_close_to_tell": 3}, "on_each_pair's_order": {"agree": 303, "disagree": 0, "too_close_to_tell": 103}, "mean_difference": -0.0345, "mean_absolute_difference_as_percent_of_the_mean_size": 5.2, "mean_absolute_difference_in_changes_between_members_as_percent_of_their_mean_size": 13.0}, "LAK against r²SCAN": {"on_each_member's_sign": {"agree": 23, "disagree": 0, "too_close_to_tell": 2}, "on_each_pair's_order": {"agree": 233, "disagree": 0, "too_close_to_tell": 67}, "mean_difference": 5.68, "mean_absolute_difference_as_percent_of_the_mean_size": 6.9, "mean_absolute_difference_in_changes_between_members_as_percent_of_their_mean_size": 13.7}}}]}